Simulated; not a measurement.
{"formula": "K2PbCu(NO2)6", "space_group": "Fmmm", "property": "band gap", "method": {"name": "HSE06, without phonons or spin–orbit coupling, but for the values that name the coupling", "program": "dft", "known_error": "In our tests on nine magnetic oxides of copper, HSE06's gap was always wider than the measured one, by 1.4 eV on average."}, "notes": ["The least direct gap is taken within one spin.", "HSE06's band edges were sought on its k-mesh, at points where the ground state's bands lie at or near their edges, and where its own levels pointed to a narrower gap. So a place that symmetry doesn't fix is usually taken from those bands, and is only rough.", "That is with the moments along c, and is only an estimate, since a magnet's band edges may be other states in the two methods.", "Coordinates of k are in the reciprocal axes of the conventional cell.", "The remaining notes are on the crystal's structure and ground state.", "r²SCAN can choose the wrong magnetic order, or give one to a crystal that really has none."], "caution": "The crystal's structure or ground state is in some doubt; see the notes after the results.", "values": {"band_gap_eV": 2.15, "gap_type": "indirect", "valence_top_at": "zone-boundary point k = (0, 0, 1)", "conduction_bottom_at": "zone-boundary point k = (0.5, 0.5, 0.5)", "least_direct_gap_eV": 2.3, "least_direct_gap_at": "near k = (0.67, 0.67, 0)", "band_gap_with_spin_orbit_eV": 2.13, "sizes_of_the_largest_moments_within_atomic_spheres_μB": {"Cu": 0.66}}, "structure": {"cell": {"a": 10.452, "b": 10.48, "c": 10.989}, "sites": [["K", "8f", 0.25, 0.25, 0.25], ["Pb", "4a", 0, 0, 0], ["Cu", "4b", 0, 0, 0.5], ["N", "8g", 0.3057, 0, 0], ["N", "8h", 0, 0.3055, 0], ["N", "8i", 0, 0, 0.2899], ["O", "16m", 0, 0.1016, 0.2303], ["O", "16n", 0.2451, 0, 0.0971], ["O", "16o", 0.1021, 0.245, 0]], "relaxed_in": "r²SCAN", "starting_structure": "a measured one from the Crystallography Open Database"}, "ground_state": {"method": "r²SCAN", "program": "dft", "energy_above_hull_meV_per_atom": 138, "band_gap_eV": 0.38, "band_gap_with_spin_orbit_eV": 0.36, "magnetic_order": "ferromagnetic", "kind_of_order_is_decided_in_this_method": false}, "notes_on_the_results": {"notes": ["Both edges belong to the minority spin.", "The gap with spin–orbit coupling is HSE06's, less the 0.02 eV that the coupling takes from the gap in r²SCAN on this structure.", "The coupling changes the ground state's gap, and its direct gaps on average, by so little that the bands are taken not to be inverted by it.", "The remaining notes are on the crystal's structure and ground state.", "The crystal's relaxation began in space group Fm-3 with 22 atoms in the primitive cell, and didn't keep that symmetry.", "The magnetic order is undecided, since the lowest states are too close to rank with confidence. The spins lie 7.4 Å or more apart and hardly couple, so they would be paramagnetic at all but the lowest temperatures."]}, "run_times": {"this_property": ["HSE06 single point with band energies (22 atoms, 3×3×3 k-mesh, bands at 5 k-points, spin-polarised): 62 s on 16 vCPUs (AMD EPYC)."]}}